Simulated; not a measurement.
{"formula": "Ca8Mn5Ti3O23", "space_group": "Pmm2", "property": "electric field gradients and quadrupole couplings", "method": {"name": "r²SCAN+U (U = 1.7 eV on Mn and 1.4 eV on Ti)", "program": "dft", "known_error": "In our tests on 74 crystals, none a known magnet or with a U, 83 quadrupole couplings lay typically 10% from the measured ones, but small ones can be far off, and in four salts with nearly degenerate d orbitals Fe's Mössbauer splittings were mostly 1.6 to 3 times too large."}, "notes": ["The gradients are those of the magnetic state, whose order, uneven filling of the orbitals or slight distortion can give a site a gradient or an asymmetry that the structure's symmetry forbids. An NQR line leaves out the hyperfine field of that order, which would split it.", "The remaining notes are on the crystal's structure and ground state.", "r²SCAN+U can choose the wrong magnetic order, or give one to a crystal that really has none."], "caution": "Some of these results are doubtful; see the notes after them.", "values": {"sites": null}, "structure": {"cell": {"a": 7.589, "b": 7.585, "c": 7.655}, "sites": [["Ca", "4i", 0.2305, 0.2432, 0], ["Ca", "4i", 0.2311, 0.2305, 0.4985], ["Mn", "1a", 0, 0, 0.2444], ["Mn", "1a", 0, 0, 0.7469], ["Mn", "1b", 0, 0.5, 0.2547], ["Mn", "1b", 0, 0.5, 0.7616], ["Mn", "1c", 0.5, 0, 0.7299], ["Ti", "1c", 0.5, 0, 0.2223], ["Ti", "1d", 0.5, 0.5, 0.2569], ["Ti", "1d", 0.5, 0.5, 0.7367], ["O", "1a", 0, 0, 0.4944], ["O", "1a", 0, 0, 0.9956], ["O", "1b", 0, 0.5, 0.0139], ["O", "1b", 0, 0.5, 0.5105], ["O", "1c", 0.5, 0, 0.4744], ["O", "1c", 0.5, 0, 0.9722], ["O", "1d", 0.5, 0.5, 0.4915], ["O", "2e", 0.2476, 0, 0.241], ["O", "2e", 0.2498, 0, 0.7293], ["O", "2f", 0.2489, 0.5, 0.2533], ["O", "2f", 0.2866, 0.5, 0.8426], ["O", "2g", 0, 0.249, 0.2551], ["O", "2g", 0, 0.2504, 0.7496], ["O", "2h", 0.5, 0.2468, 0.716], ["O", "2h", 0.5, 0.2614, 0.1837]], "relaxed_in": "r²SCAN+U (U = 1.7 eV on Mn and 1.4 eV on Ti)", "starting_structure": "a calculated one from the Alexandria database"}, "ground_state": {"method": "r²SCAN+U", "program": "dft", "energy_above_hull_meV_per_atom": 83, "magnetic_order": "ferromagnetic", "kind_of_order_is_decided_in_this_method": false}, "notes_on_the_results": {"notes": ["The gradients are for atoms at rest. Vzz is the tensor's principal value of largest size, in 10²¹ V/m², and η its asymmetry. C_Q is the size of eQVzz/h, for ⁵⁵Mn, which has spin 5/2 and Q = +330 mb (Stone, IAEA, INDC(NDS)-0833, 2021). A site's number counts its element's sites in the structure's order. None is given as a value, since a gradient at Mn didn't settle.", "At Mn1, Vzz = +1.85 along a (towards a neighbouring O) and η = 0.21, so ⁵⁵Mn has C_Q = 14.7 MHz and its highest NQR line at 4.38 MHz. A coarser mesh of k-points changes it by 22%.", "At Mn2, Vzz = −1.67 along a (towards a neighbouring O) and η = 0.38, so ⁵⁵Mn has C_Q = 13.3 MHz and its highest NQR line at 3.88 MHz. A coarser mesh of k-points changes it by 12%.", "The gradient at Mn3 didn't settle, since its Vzz of about −0.85 changes by 0.40 on a coarser mesh of k-points.", "At Mn4, Vzz = +1.13 along a and η = 0.31, so ⁵⁵Mn has C_Q = 9.02 MHz and its highest NQR line at 2.66 MHz. A coarser mesh of k-points changes it by 22%.", "At Mn5, Vzz = +1.91 along c (towards a neighbouring O) and η = 0.54, so ⁵⁵Mn has C_Q = 15.3 MHz and its highest NQR line at 4.36 MHz.", "By Löwdin's projections, Mn1's d orbitals hold 5.01 electrons, and dxy + dx²−y² − (dxz + dyz)/2 − dz² is +0.14, with z along the axis of Vzz; Mn2's d orbitals hold 5.02 electrons, and dxy + dx²−y² − (dxz + dyz)/2 − dz² is −0.04, with z along the axis of Vzz; Mn5's d orbitals hold 4.97 electrons, and dxy + dx²−y² − (dxz + dyz)/2 − dz² is +0.05, with z along the axis of Vzz. These counts move charge from anions to cations, so they compare only between sites with like neighbours, and to about 0.03 electron. A positive imbalance makes Vzz more positive, but uneven p orbitals, which aren't counted, often outweigh it.", "Vzz at other sites: Ca1 +2.36 (with η = 0.94, so of unsure sign), Ca2 −1.96, Ti1 +3.85, Ti2 +7.62, Ti3 +4.59, O1 +9.90, O2 +10.1, O3 +10.8, O4 +8.36, O5 +5.01, O6 +6.74, O7 +2.44, O8 +5.65, O9 +10.5, O10 +5.29, O11 +4.34, O12 +10.5, O13 +8.79, O14 +5.69, O15 +3.47.", "At another element's site that isn't called unsure, a coarser mesh of k-points may change the gradient by up to a quarter, or by 0.04 × 10²¹ V/m² where it is small.", "The remaining notes are on the crystal's structure and ground state.", "The electrons with a U may settle in several states, and this is the lowest that a search found in this cell.", "The crystal comes out as a metal with its U, which suits insulators: a U favours moments, and an order of charges or orbitals that would open a gap can be missed."]}, "run_times": {"this_property": ["r²SCAN+U single point with electric field gradients, 2 runs (39 atoms, spin-polarised): 3.2 min (128 k-points) and 8.5 min (250 k-points) on 16 vCPUs (Intel Xeon).", "r²SCAN+U single point (39 atoms, 200 k-points, spin-polarised): 2.4 min on 16 vCPUs (AMD EPYC).", "Together these used 3.8 vCPU-hours."]}}